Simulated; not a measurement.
{"formula": "RbBiF6", "space_group": "R-3", "property": "effective masses", "method": {"name": "r²SCAN without spin–orbit coupling or phonons, as the bare bands' conductivity masses, averaged over each edge's carriers at 300 K", "program": "The DFT code and BoltzTraP2 26.3.1", "known_error": "We have no test on bands as narrow as its holes', whose masses depend strongly on the functional, and whose real carriers often hop as small polarons, while in our tests the electrons' masses of 12 semiconductors were 8% off HSE06's."}, "notes": ["A carrier's mass is the harmonic mean over directions.", "The distance to the next band is the least at one k-point, among the states within 0.1 eV of the edge.", "Spin–orbit coupling on its heavy atoms can change the masses markedly.", "Coordinates of k are in the reciprocal axes of the conventional cell.", "The remaining notes are on the crystal's structure and ground state.", "The gap of a halide in r²SCAN is typically 25 to 35% too narrow, by our tests."], "structure": {"cell": {"a": 7.713, "c": 7.796}, "sites": [["Rb", "3a", 0, 0, 0], ["Bi", "3b", 0, 0, 0.5], ["F", "18f", 0.0551, 0.2301, 0.6543]], "relaxed_in": "r²SCAN", "starting_structure": "a calculated one from the Materials Project"}, "values": {"electron_mass_mₑ": 1.3, "electron_masses_by_direction_mₑ": {"in the ab plane": 1.3, "along c": 1.3}, "electron_density_of_states_mass_mₑ": 1.2, "effective_density_of_conduction_states_at_300_K_per_cm3": 3.4e+19, "conduction_bottom_at": "Γ", "distance_to_the_next_conduction_band_eV": "over 5", "hole_mass_mₑ": 17, "hole_masses_by_direction_mₑ": {"in the ab plane": 14, "along c": 33}, "hole_density_of_states_mass_mₑ": 37, "effective_density_of_valence_states_at_300_K_per_cm3": 5.6e+21, "valence_top_at": "zone-boundary point k = (0.5, 0, 0.5)", "distance_to_the_next_valence_band_eV": 0.0}, "ground_state": {"method": "r²SCAN", "program": "dft", "energy_above_hull_meV_per_atom": 0, "magnetic_order": "none"}, "notes_on_the_results": {"notes": ["Electrons, whose edge lies at Γ: 1.28 mₑ in the ab plane and 1.32 along c, with a harmonic mean of 1.30. Their density-of-states mass, with all bands and valleys, is 1.22 mₑ. At the edge's own wavevector, the next band lies 6.89 eV higher. Among the states within 0.1 eV of the edge, that vertical distance falls to about 6.56 eV."]}, "run_times": {"this_property": ["r²SCAN single point with band energies, 2 runs (8 atoms, 81 k-points): 9 s (bands at 78 k-points) and 9 s (bands at 90 k-points) on 4 vCPUs (AMD EPYC).", "r²SCAN single point with band energies, 3 runs (8 atoms, 81 k-points): from 8 s (bands at 320 k-points) to 9 s (bands at 299 k-points) on 16 vCPUs (AMD EPYC), summing to 25 s.", "BoltzTraP2, band interpolation and Boltzmann transport (8 atoms, 8 bands, 427 irreducible k-points): 11 s on 4 vCPUs (AMD EPYC).", "Together these used 8.6 vCPU-minutes."]}}